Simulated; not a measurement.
{"formula": "BaCoAuP", "space_group": "P4/nmm", "property": "magnetic moments under pressure", "method": {"name": "r²SCAN, from cells of slightly less and more volume with the shape and atoms relaxed, at 0 K", "program": "dft", "known_error": "In our tests of r²SCAN on three strongly magnetic metals, the net moment's fall with pressure was within 12% of the measured one in two of them, but three times too small in YFe₂, and in 29 crystals whose d ln m/d ln V was 1 or more, another meta-GGA found no magnetic order in half, and typically differed by a factor of two in the rest."}, "notes": ["The values leave out spin–orbit coupling.", "The remaining notes are on the crystal's structure and ground state.", "r²SCAN puts the magnetic metals Cr, Fe and Co too low in energy beside many of their compounds, so one that has been made can seem unstable, most of all where that element is among its competing phases.", "r²SCAN can give a metal moments that are too large, or that the real one lacks, and can choose the wrong order."], "caution": "The crystal's structure or ground state is in some doubt; see the notes after the results.", "values": {"log_moment_slope_with_log_volume": 1.48, "hydrostatic_bulk_modulus_GPa": 73.4}, "structure": {"origin_choice": 2, "cell": {"a": 3.88, "c": 11.386}, "sites": [["Ba", "2c", 0.25, 0.25, 0.2531], ["Co", "2a", 0.75, 0.25, 0], ["Au", "2b", 0.75, 0.25, 0.5], ["P", "2c", 0.25, 0.25, 0.9052]], "relaxed_in": "r²SCAN", "starting_structure": "a calculated one from the Alexandria database"}, "ground_state": {"method": "r²SCAN", "program": "dft", "energy_above_hull_meV_per_atom": 85, "magnetic_order": "ferromagnetic", "kind_of_order_is_decided_in_this_method": false}, "notes_on_the_results": {"notes": ["With 2% less and more volume (steps of 0.02 in ln V), and the shape and atoms relaxed, in the same magnetic order, the pressure changes by +1.54 and −1.40 GPa, which is a bulk modulus of 73.4 GPa. Each 1% of volume changes a by 0.31% and c by 0.38%.", "The integral of the spin density's size, which is 0.21 μB per atom, changes by −3.00% when squeezed and by +2.92% when stretched, so d ln m/d ln V is 1.48. The net moment changes by −0.024 and +0.023 μB per formula unit.", "The remaining notes are on the crystal's structure and ground state.", "The magnetic order is undecided, since the lowest states are too close to rank with confidence."]}, "run_times": {"this_property": ["r²SCAN relaxation in a fixed cell, 5 runs (8 atoms, 486 k-points, spin-polarised): from 6 s (1 step) to 22 s (3 steps) on 16 vCPUs, summing to 57 s."]}}